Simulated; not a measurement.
{"property": "migration barrier of a dopant or an impurity", "host": "TiO2", "host_structure": "rutile", "guest": "V", "defect": "interstitial V", "charge": 5, "unpaired_electrons": 0, "choice_of_charge": "A rough first look in r²SCAN tried the charges +5, +4, +3 and +2. This one was taken as the lowest of those over part of the gap. It needn't be the stable one at a given Fermi level.", "definition": "The highest point of the lowest path that was found on which the guest can travel without end in at least one direction, counted from the defect's lowest form (a form is a relaxed local minimum), at a fixed charge and spin. As for diffusion in equilibrium, the path needn't pass through that form, though a guest that starts there has to get out of it first. The guest may take a host atom's site while that atom stays beside it (within 3.3 Å for the lowest form, unless the path has a lower one, and about 4.5 Å on the way, or 0.3 Å more in the larger cell). It leaves out the energy to form the defect, and any trapping at others.", "method": "Plane-wave PAW DFT in our DFT code, on the host's r²SCAN lattice, with the supercell fixed and all atoms free. Forms were relaxed from many starts and joined by climbing-image elastic bands, in r²SCAN at 420 eV, in 72 sites with one mean-value k-point. The search then went on from its low forms and hops in 270 sites with one mean-value k-point. In all it took 96 relaxations and 65 bands in r²SCAN. r²SCAN's barrier is from single points on the deciding structures, at 520 eV with 2×2×2 k-points. HSE06's adds to each of those the change from r²SCAN to HSE06 in the 72-site cell, where both relaxed the forms and the bands. HSE06 had no search of its own. The barrier has no spin polarisation. Single points at 420 eV, with the searches' k-points, then tested the lowest form and the highest saddle against r²SCAN's triplet and, if that lay under 2.5 eV above, against a start with opposite spins. Warnings about magnetism can come from those. A charged cell has a uniform background, and no correction, which would nearly cancel in a barrier. There is no zero-point, thermal, spin–orbit or added dispersion term.", "known_errors": "Against measured barriers of interstitials, r²SCAN missed 13 in covalent semiconductors, mostly silicon, by 0.11 eV on average (at worst 0.75 too low); 5 of H, Li and He in TiO₂, SnO₂ and In₂O₃ by 0.42 eV on average (at worst 1.15 too low); and 10 loosely measured ones, most in nitrides, by 0.43 eV on average (at worst 1.15 too low). HSE06 did about as well. None was of a halogen or in HfO₂, ZrO₂ or Al₂O₃, and a measured barrier can include trapping or be along a harder direction. The search can miss a lower form or path. A second one, with other random starts and twice the effort, moved 3 of 97 barriers by over 0.1 eV. VASP, on the same structures, came within 0.02 eV of 18 r²SCAN barriers of closed-shell defects in hosts with a gap, on average, and 0.11 at worst.", "doubts": ["Some of these results are doubtful; see the notes after them."], "migration_barrier_eV": {"r2SCAN": 0.33, "HSE06": 0.32}, "r2SCAN_barrier_is_for_travel": "along [0 0 1]", "directions": {"about": "These are r²SCAN's as relaxed, and those by extent count from form A. Directions and planes are in the conventional cell, and stand for their equivalents, which together may span more dimensions than one path does. All but the lowest had a lighter search, and so are upper bounds.", "r2SCAN_barriers_by_extent_of_travel_eV": {"along [0 0 1]": 0.33, "in all three dimensions": 1.26}}, "path": {"about": "Structures and energies here are r²SCAN's as relaxed, before the final single points, and energies count from form A. A letter stands for all of a form's copies by symmetry, and a hop may be taken either way. Up to five of the lowest forms are listed, with those on the path. Other atoms than those named may lie well off their sites.", "forms": {"A": {"r2SCAN_energy_eV": 0.0, "is": "V between the sites. Nearest to the guest are 4 O at 1.75 to 1.78 Å and 2 O at 2.16 Å."}, "B": {"r2SCAN_energy_eV": 0.02, "is": "V 0.4 Å from a site of Ti, with a displaced Ti atom 2.7 Å from it. Nearest to the guest are 3 O at 1.69 to 1.72 Å and 2 O at 2.08 to 2.09 Å."}, "C": {"r2SCAN_energy_eV": 0.16, "is": "V 0.4 Å from a site of Ti, with a displaced Ti atom 3.0 Å from it. Nearest to the guest are 4 O at 1.71 to 1.93 Å."}, "D": {"r2SCAN_energy_eV": 0.73, "is": "V between the sites, with a displaced Ti atom 3.2 Å from it. Nearest to the guest are 4 O at 1.69 to 1.78 Å."}}, "hops": [{"hop": 1, "between": ["A", "A"], "largest_moves": "V by 0.9 Å", "r2SCAN_energies_along_it_eV": [0.01, 0.13, 0.33, 0.13, 0.0], "is_the_highest": true}, {"hop": 2, "between": ["A", "A"], "largest_moves": "V by 0.5 Å", "r2SCAN_energies_along_it_eV": [0.01, 0.04, 0.11, 0.04, 0.01]}], "a_sequence_of_hops_that_repeats": [1, 2], "at_the_highest_saddle": "Nearest to the guest are 4 O at 1.73 Å."}, "r2SCAN_as_relaxed_by_sites_in_the_supercell_eV": {"72": 0.36, "270": 0.33, "72, for the larger cell's form and saddle": 0.43}, "structures": {"about": "The cells are the host's r²SCAN ones. The atoms are those within 4.5 Å of the guest, in Å from it, as r²SCAN relaxed them. The saddle needn't lie beside the lowest form.", "space_group": "P4_2/mnm (136)", "conventional_cell_ang": [[4.597, 0.0, 0.0], [0.0, 4.597, 0.0], [0.0, 0.0, 2.953]], "supercell_ang": [[13.791, 0.0, 0.0], [0.0, 13.791, 0.0], [0.0, 0.0, 14.767]], "lowest_form": ["V 0.00 0.00 0.00", "O -1.17 0.76 1.06", "O 1.17 -0.76 1.06", "O 0.98 1.46 -0.30", "O -0.98 -1.46 -0.30", "O 1.28 -0.75 -1.58", "O -1.28 0.75 -1.58", "Ti 2.71 0.05 -0.34", "Ti -2.71 -0.05 -0.34", "Ti 0.02 2.60 1.29", "Ti -0.02 -2.60 1.30", "Ti 0.04 -2.50 -1.82", "Ti -0.04 2.50 -1.82", "O -0.91 -1.45 2.66", "O 0.91 1.45 2.66", "O -0.91 3.19 -0.26", "O 0.91 -3.19 -0.26", "O -3.20 -0.89 1.23", "O 3.20 0.89 1.23", "O -0.87 -1.42 -3.20", "O 0.88 1.42 -3.20", "Ti -2.36 -0.11 2.79", "Ti 2.37 0.11 2.79", "O -3.26 -0.90 -1.83", "O 3.26 0.90 -1.83", "Ti -2.15 -0.01 -3.23", "Ti 2.16 0.01 -3.23", "O -3.72 1.43 -0.26", "O 3.72 -1.43 -0.26", "O -1.41 -3.76 1.21", "O 1.41 3.76 1.21", "O -0.93 3.20 2.71", "O 0.93 -3.20 2.71", "O 1.38 3.73 -1.74", "O -1.38 -3.73 -1.74", "O -1.38 0.87 4.14", "O 1.38 -0.87 4.14"], "highest_saddle": ["V 0.00 0.00 0.00", "O -1.32 0.88 -0.69", "O -0.88 -1.32 0.70", "O 1.32 -0.88 -0.69", "O 0.88 1.32 0.70", "O -0.85 -1.41 -2.11", "O 0.85 1.41 -2.11", "O -1.41 0.85 2.11", "O 1.41 -0.85 2.11", "Ti -0.02 2.69 -0.83", "Ti 0.02 -2.69 -0.83", "Ti 2.69 0.02 0.83", "Ti -2.69 -0.02 0.83", "Ti -2.43 -0.08 -2.31", "Ti 2.44 0.08 -2.31", "Ti -0.08 2.43 2.31", "Ti 0.08 -2.43 2.31", "O -3.20 -0.90 -0.74", "O 0.91 -3.20 0.75", "O 3.20 0.90 -0.74", "O -0.90 3.20 0.75", "O -1.39 0.86 -3.67", "O 1.39 -0.86 -3.66", "O 0.86 1.39 3.67", "O -0.86 -1.39 3.67", "O -0.92 3.24 -2.29", "O 0.92 -3.24 -2.29", "O -3.24 -0.92 2.29", "O 3.24 0.92 2.29", "O -1.42 -3.76 -0.73", "O 1.42 3.76 -0.73", "O -3.76 1.42 0.73", "O 3.76 -1.42 0.73", "Ti 0.03 2.17 -3.69", "Ti -0.03 -2.17 -3.69", "Ti -2.17 0.03 3.69", "Ti 2.17 -0.03 3.69"]}, "notes_on_the_results": {"doubts": ["In r²SCAN a form with the displaced host atom further from the guest, or the host further rearranged, lies up to 0.3 eV below the lowest compact form. It isn't the zero here, so the barrier may be too low by that much, or the defect may break up before it travels."]}, "warnings_in_any_run_including_those_set_aside": {"cutoff_below_recommended": "The cutoff of 420 eV is below the recommended 500 eV.", "changed_orbitals": "An atom's p, d or f electrons moved to other orbitals or atoms between two SCF runs.", "neb_end_point": "The first end point is at least 0.281 eV higher than another geometry on the same side of the energy maximum, so the barrier from this end point is underestimated.", "lost_moment": "An atom or the cell lost its initial magnetic moment."}, "run_times": ["a first look at one charge, with several r²SCAN relaxations side by side, in our DFT code (73 atoms): 304 s on 16 vCPUs (AMD EPYC).", "a stretch of the search, which is many r²SCAN relaxations and elastic bands, in our DFT code, 3 runs (73 to 271 atoms): 2,142 to 7,632 s each on 16 vCPUs (AMD EPYC).", "r²SCAN single point, in our DFT code, 2 runs (73 atoms): 17 to 18 s each on 16 vCPUs (AMD EPYC).", "r²SCAN single point, at the higher cutoff and on the finer mesh, in our DFT code, 4 runs (271 atoms): 325 to 370 s each on 16 vCPUs (AMD EPYC).", "relaxations in r²SCAN and then in HSE06, in our DFT code, 3 runs (73 atoms): 64 to 80 s each on 16 vCPUs (AMD EPYC).", "elastic bands in r²SCAN and then in HSE06, with their ends' relaxations, in our DFT code (73 atoms): 247 s on 16 vCPUs (AMD EPYC).", "HSE06 single point, in our DFT code (73 atoms): 45 s on 16 vCPUs (AMD EPYC).", "r²SCAN single points that test a closed shell against spin-polarised states, in our DFT code (271 atoms): 922 s on 16 vCPUs (AMD EPYC).", "r²SCAN and HSE06 single points that test a closed shell against spin-polarised states, in our DFT code, 2 runs (73 atoms): 134 to 253 s each on 16 vCPUs (AMD EPYC)."]}